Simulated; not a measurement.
{"formula": "Si", "space_group": "Fd-3m", "property": "point defect", "of": {"defect": "Ge on Si's site"}, "method": {"name": "HSE06 supercell at one k-point, with the atoms relaxed from where r²SCAN left them after a search in PBEsol, and corrected for its size, with r²SCAN's changes of energy in a larger supercell of 128 atoms", "program": "VASP 6.6.1, with our DFT code for the band gap and the permittivities, and pydefect 0.10.1 for the correction", "known_error": "This sort of defect wasn't checked systematically, but donors' levels deeper than 0.1 eV were 0.3 eV from measured ones on average, and anion vacancies' 0.5 eV; those tests had no larger supercell and no relaxation in the hybrid."}, "notes": ["Only the nearest neighbours are listed, so longer bonds may be left out."], "values": {"host_band_gap_eV": 1.15, "stable_charges": [0], "transition_levels": []}, "structure": {"origin_choice": 2, "cell": {"a": 5.444}, "sites": [["Si", "8a", 0.125, 0.125, 0.125]], "relaxed_in": "r²SCAN", "starting_structure": "a measured one from the Crystallography Open Database"}, "ground_state": {"method": "r²SCAN", "program": "our DFT code", "energy_above_hull_meV_per_atom": 0, "magnetic_order": "none"}, "notes_on_the_results": {"notes": ["Charges from +2 to −2 were calculated, in a supercell of 54 atoms whose images lie 11.5 Å apart. There, at one mean-value k-point, away from Γ, VASP relaxed 13 defect structures with PBEsol, and then, with r²SCAN, the best at each charge that the defect held. A relaxation stops, often at its first step in the second functional, once it is predicted to gain under 4 meV more in the first or 8 meV in the second, and that gain is counted. One that runs out of steps may have up to 50 meV left. The size correction (after Kumagai and Oba) uses a static permittivity of 11.7.", "VASP then relaxed the perfect cell and one of the defect's structures in HSE06, on the same lattice. The perfect cell's atoms hardly moved. The valence-band top is the perfect cell's highest level, moved by r²SCAN's step from its k-point to the true top, and the gap of 1.1 eV is HSE06's by our DFT code.", "With r²SCAN, VASP also relaxed the states that are stable or nearly so in a larger supercell, of 128 atoms whose images lie 15.4 Å apart, and corrected them likewise. That changed their energies by 0.00 eV at 0. HSE06 wasn't run in that cell, and its energies at those charges are given the same changes.", "The defect is neutral at every Fermi level, with no level found in the gap. No positive state was found to be stable in the gap. No negative state was found to be stable in the gap.", "Counting from the valence-band top, the study from r²SCAN's energies, in the same gap, has no level in the gap.", "At a charge of 0, it has 4 Si at 2.39 Å, where Si had 4 Si at 2.36 Å.", "The defect's own relaxation in HSE06 gained 0.00 eV at 0.", "The remaining notes are on the crystal's structure and ground state.", "At its size, the gap in r²SCAN is typically 20 to 40% too narrow, by our tests, and can be under half the real one."]}, "run_times": {"this_property": ["Our DFT code, r²SCAN single point (2 atoms, 6×6×6 k-mesh): 5 s on 4 vCPUs (Intel Xeon).", "Our DFT code, HSE06 single point with band energies (2 atoms, 7×7×7 k-mesh, bands at 3 k-points): 4 s on 16 vCPUs (Intel Xeon).", "Our DFT code, r²SCAN single point with band energies (2 atoms, 432 k-points, bands at 4 k-points): 5 s on 4 vCPUs (Intel Xeon).", "Our DFT code, r²SCAN DFPT Γ-point phonons, permittivity and Born charges with their ground state (2 atoms, 7×7×7 k-mesh, 12×12×12 k-mesh for the density and further k-points of its own for the field's response): 14 s on 4 vCPUs (Intel Xeon).", "pydefect, finite-size charge corrections, 12 runs: 2 to 3 s each on 4 vCPUs (AMD EPYC), summing to 29 s.", "Its runs, timed or not, include those on the perfect crystal, and the semilocal search for the defect's structures."]}}